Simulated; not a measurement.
{"formula": "MgCN2", "space_group": "R-3m", "property": "Seebeck coefficient against doping and temperature", "of": {"carriers": "electrons"}, "method": {"name": "Boltzmann equation at a constant relaxation time, on HSE06's bands with spin–orbit coupling, as our own script fitted them to its levels and r²SCAN's", "program": "The DFT code and BoltzTraP2 26.3.1", "known_error": "In our only tests with gaps over 1 eV in r²SCAN, on three oxides and TiCoSb, whose gaps reach 2.2 eV, it fell short of all 14 measured coefficients, typically by a third."}, "notes": ["BoltzTraP2 interpolated the bands from 303 k-points that symmetry leaves distinct, and misses further points near the edges by about 1 meV.", "Each mass is that of one parabolic band with as many electrons and the same conductivity or Seebeck coefficient.", "The values without an axis are for grains of all orientations side by side.", "While one sign of carrier conducts, the coefficient depends on how the relaxation time changes with energy, and not on its length. The second set of values has scattering in proportion to the density of states, which in doped crystals missed measurements by more, nearly always falling short, and sometimes had the wrong sign.", "Doping only moves the Fermi level in the static crystal's bands, which is crude at 10²¹ per cm³. Phonon drag and polarons are left out, and whether the crystal can be so doped or so heated isn't calculated.", "The remaining notes are on the crystal's structure and ground state.", "The gap in r²SCAN is typically 20 to 30% too narrow, by our tests."], "caution": "Some of these results are doubtful; see the notes after them.", "values": {"net_doping_per_cm3": [1e+18, 1e+19, 1e+20, 1e+21], "seebeck_coefficient_microvolt_per_K": {"300 K": [-588, -391, -200, -61], "600 K": [-675, -477, -282, -112], "900 K": [-728, -530, -333, -152]}, "seebeck_coefficient_with_scattering_by_density_of_states_microvolt_per_K": {"300 K": [-542, -346, -162, -39], "600 K": [-630, -432, -238, -78], "900 K": [-680, -482, -286, -110]}, "seebeck_coefficient_by_axis_microvolt_per_K": {"a": {"300 K": [-588, -390, -199, -60], "600 K": [-675, -476, -281, -111], "900 K": [-728, -529, -333, -152]}, "c": {"300 K": [-589, -391, -200, -61], "600 K": [-676, -478, -283, -112], "900 K": [-729, -531, -334, -152]}}, "conductivity_over_relaxation_time_1e18_per_ohm_m_s": {"300 K": [0.032, 0.32, 3.2, 31], "600 K": [0.032, 0.32, 3.2, 31], "900 K": [0.031, 0.31, 3.1, 30]}, "conductivity_over_relaxation_time_by_axis_1e18_per_ohm_m_s": {"a": {"300 K": [0.028, 0.28, 2.8, 27], "600 K": [0.027, 0.27, 2.7, 26], "900 K": [0.027, 0.27, 2.7, 26]}, "c": {"300 K": [0.041, 0.41, 4.1, 40], "600 K": [0.041, 0.41, 4.1, 40], "900 K": [0.04, 0.4, 4.0, 39]}}, "fermi_level_above_the_conduction_band_bottom_eV": {"300 K": [-0.11, -0.05, 0.02, 0.17], "600 K": [-0.28, -0.16, -0.03, 0.16], "900 K": [-0.46, -0.29, -0.1, 0.14]}, "conductivity_mass_in_electron_masses": {"300 K": [0.88, 0.87, 0.87, 0.9], "600 K": [0.89, 0.89, 0.89, 0.91], "900 K": [0.9, 0.9, 0.91, 0.93]}, "seebeck_mass_in_electron_masses": {"300 K": [2.1, 2.1, 2.1, 2.1], "600 K": [2.0, 2.0, 2.0, 2.1], "900 K": [2.1, 2.1, 2.1, 2.1]}, "highest_power_factor_over_relaxation_time_1e10_W_per_m_K2_s": {"300 K": 14, "600 K": 39, "900 K": 70}, "doping_at_that_power_factor_per_cm3": {"300 K": 2e+20, "600 K": 7e+20, "900 K": 1e+21}, "seebeck_coefficient_at_that_power_factor_microvolt_per_K": {"300 K": -140, "600 K": -130, "900 K": -152}, "gap_of_these_bands_eV": 5.08}, "structure": {"cell": {"a": 3.264, "c": 14.125}, "sites": [["Mg", "3a", 0, 0, 0], ["C", "3b", 0, 0, 0.5], ["N", "6c", 0, 0, 0.4134]], "relaxed_in": "r²SCAN", "starting_structure": "a calculated one from the Materials Project"}, "ground_state": {"method": "r²SCAN", "program": "dft", "energy_above_hull_meV_per_atom": 0, "magnetic_order": "none"}, "notes_on_the_results": {"notes": ["The bands are r²SCAN's, corrected by a fit to HSE06's own levels at 64 k-points. Near the edges the fit misses a point that is left out of it by about 2 meV, on average.", "The bands have a gap of 5.08 eV, against a gap of 4.29 eV in r²SCAN with spin–orbit coupling.", "Within 0.3 eV of their bottom, the conduction bands have minima at the zone-boundary point k = (0.5, 0, 0.5) (3 valleys). Here k is in the reciprocal axes of the conventional cell. Valleys with a barrier of under 15 meV between them count as one.", "The highest power factor is sought among the dopings of 10¹⁷ to 10²¹ per cm³ that give the coefficient the carriers' own sign, and leave the Fermi level within 0.5 eV of the gap. At 900 K it is still rising at one of those limits.", "The remaining notes are on the crystal's structure and ground state.", "Learned potentials relaxed some other structures of this formula and put them higher, and DFT didn't calculate them, so one may still be lower."]}, "run_times": {"this_property": ["r²SCAN+SOC single point with band energies, 4 runs (4 atoms, 196 k-points): from 8 s (bands at 16 k-points) to 21 s (bands at 179 k-points) on 4 vCPUs, summing to 55 s.", "Gaussian-process model of a hybrid's correction to the bands, 3 runs: 1 s each on 4 vCPUs (Intel Xeon), summing to 3 s.", "HSE06+SOC single point with band energies, 2 runs (4 atoms, 108 k-points, light settings): 44 s (bands at 20 k-points) and 59 s (bands at 28 k-points) on 16 vCPUs (AMD EPYC).", "BoltzTraP2, band interpolation and Boltzmann transport (4 atoms, 3 bands, 303 irreducible k-points): 7 s on 4 vCPUs (Intel Xeon).", "BoltzTraP2, band interpolation and search for valleys (4 atoms, 3 bands, 303 irreducible k-points): 6 s on 4 vCPUs (Intel Xeon).", "Together these used 32 vCPU-minutes."]}}